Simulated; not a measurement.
{"material": "amorphous Lu₀.₉Zr₀.₁O₁.₅₅ on GaN", "family": "amorphous insulators on GaN and silicon carbide", "design": {"channel": "GaN", "host": "Lu", "guest": "Zr", "share": 0.1, "nitrogen": 0}, "what": "one cell of amorphous Lu₀.₉Zr₀.₁O₁.₅₅", "formula": "Lu36Zr4O62", "method": "Quenched from the melt with the learned potential PET-MAD, which also gave the vibrations, and relaxed with its cell in r²SCAN (our DFT code). The gap with vibrations is from one snapshot, so its difference from the gap at rest is noisy. A gap is at Γ. It passes over one filled level for every 20 anions, and up to as many empty ones that are spread over fewer than ten atoms. The optical permittivity is from r²SCAN in VASP.", "check_against_measurements": {"summary": "Barriers for holes were compared with 18 photoemission values from three groups, mostly of simple oxides on GaN. A change of insulator within one group's values was 0.63 eV off, against 1.03 eV for predicting no change, but among the metal oxides alone it was hardly better than predicting no change. Barriers for electrons failed the same check (1.6 eV off, no better than no change), and oxynitrides, the interface's own dipole and the other properties are unchecked.", "properties": {"barrier for holes": {"bar": "missed, with an error in a change of 0.63 eV, where 0.5 was allowed and predicting no change gives 1.03", "least_change_taken_as_resolved": "0.65 eV"}}, "failed": {"barrier for electrons": "an error in a change of 1.63 eV, against a bar of 0.50 and 1.60 for predicting no change"}}, "known_limit": "Against 12 measured cases on GaN and SiC, ten of this method's conduction edges were within about 0.8 eV, as often high as low. MgO's was about 3 eV too low, and that of an oxide of Al and Ti 1.5 eV too high. So a change in the barrier for electrons between insulators was no better than predicting none.", "caveats": ["By our own rule, a cell is partly crystallised if its cations' strongest Bragg peak is over half a perfect crystal's. Glassy ones have 0.15 to 0.4 of it, and some lie between.", "The hybrid's gaps of these glasses can miss those of real films by about 2 eV either way. Silica's is 9.9 eV against a measured 8.9 (Afanas'ev and Stesmans, 2000), and MgO's barriers on GaN are 2.3 eV for holes and 0.1 for electrons, against a measured 1.2 and 2.8 (Supardan and colleagues, 2019)."], "quench_ps": 14.1, "partly_crystallised": false, "density_g_cm3": 9.042, "optical_permittivity_zz": 3.801, "gap_ev": {"r2scan": 4.062, "hse06": 5.187, "dielectric_dependent_pbe0": 6.044, "dielectric_dependent_pbe0_with_vibrations": 5.693}, "cations": {"Lu": {"anions_around": 6.222, "median_bond_angstrom": 2.233}, "Zr": {"anions_around": 6.25, "median_bond_angstrom": 2.122}}, "largest_force_left_ev_angstrom": 0.026, "structure_from_learned_potential": {"lattice_angstrom": [[11.175, 0.0, 0.0], [0.0, 11.175, 0.0], [0.0, 0.0, 11.175]], "sites_fractional": [["Zr", 0.657, 0.2745, 0.3014], ["O", 0.1486, 0.0134, 0.0073], ["Lu", 0.7536, 0.5243, 0.833], ["O", 0.8827, 0.0362, 0.3401], ["Lu", 0.7364, 0.9725, 0.4588], ["O", 0.2642, 0.993, 0.7162], ["O", 0.8219, 0.5791, 0.2233], ["O", 0.0825, 0.8054, 0.8234], ["O", 0.2857, 0.4156, 0.3619], ["Lu", 0.2189, 0.2314, 0.3371], ["Lu", 0.9602, 0.6683, 0.123], ["Lu", 0.4705, 0.975, 0.6571], ["O", 0.8151, 0.9027, 0.8173], ["O", 0.1685, 0.784, 0.2766], ["Lu", 0.2987, 0.0708, 0.8976], ["O", 0.3796, 0.8068, 0.0441], ["O", 0.2079, 0.2639, 0.1402], ["Lu", 0.7738, 0.0676, 0.7426], ["Lu", 0.7159, 0.4391, 0.5559], ["O", 0.8189, 0.1058, 0.5669], ["O", 0.5687, 0.3637, 0.4451], ["O", 0.6203, 0.8823, 0.0655], ["Lu", 0.2226, 0.4696, 0.5448], ["Zr", 0.5171, 0.7614, 0.1773], ["Lu", 0.5877, 0.2934, 0.8111], ["O", 0.8815, 0.0727, 0.0751], ["Lu", 0.4002, 0.2795, 0.1141], ["Lu", 0.2514, 0.9115, 0.1489], ["O", 0.8829, 0.6277, 0.7162], ["O", 0.0252, 0.2627, 0.3143], ["O", 0.6004, 0.6303, 0.267], ["O", 0.9152, 0.8315, 0.0463], ["O", 0.6515, 0.8734, 0.3057], ["O", 0.8874, 0.5701, 0.9672], ["Lu", 0.04, 0.906, 0.3729], ["Lu", 0.4707, 0.5171, 0.3588], ["O", 0.8471, 0.8077, 0.5152], ["Lu", 0.992, 0.6621, 0.552], ["Lu", 0.2019, 0.5915, 0.2965], ["Lu", 0.7642, 0.7827, 0.6896], ["Lu", 0.0521, 0.1403, 0.1318], ["O", 0.0776, 0.0605, 0.4955], ["Lu", 0.9882, 0.2909, 0.7935], ["O", 0.6296, 0.6849, 0.7779], ["O", 0.7838, 0.3469, 0.1926], ["Lu", 0.7535, 0.6911, 0.3702], ["Lu", 0.3295, 0.6214, 0.0131], ["Lu", 0.4826, 0.6061, 0.6612], ["Lu", 0.32, 0.8191, 0.4449], ["O", 0.4695, 0.9658, 0.8549], ["O", 0.3301, 0.6212, 0.4625], ["O", 0.3622, 0.4482, 0.6737], ["O", 0.2728, 0.2357, 0.5353], ["O", 0.8135, 0.3573, 0.7451], ["O", 0.8042, 0.3129, 0.4247], ["O", 0.4108, 0.0124, 0.4746], ["O", 0.4062, 0.7967, 0.6168], ["O", 0.0584, 0.5081, 0.2002], ["O", 0.6036, 0.457, 0.7147], ["O", 0.8447, 0.5528, 0.4691], ["O", 0.541, 0.3934, 0.2067], ["O", 0.6542, 0.9331, 0.6325], ["Lu", 0.673, 0.5092, 0.1203], ["Lu", 0.4944, 0.0346, 0.2869], ["O", 0.5536, 0.6412, 0.031], ["Lu", 0.2946, 0.3686, 0.828], ["O", 0.1137, 0.4343, 0.849], ["O", 0.6768, 0.3949, 0.9616], ["Zr", 0.9377, 0.1819, 0.4615], ["Zr", 0.1674, 0.1301, 0.6325], ["O", 0.392, 0.0645, 0.0941], ["O", 0.139, 0.6253, 0.0172], ["O", 0.1966, 0.2084, 0.8017], ["O", 0.905, 0.7943, 0.2805], ["O", 0.6256, 0.1514, 0.1576], ["O", 0.4288, 0.2327, 0.9159], ["O", 0.6881, 0.1505, 0.8943], ["O", 0.6027, 0.5999, 0.5069], ["O", 0.6205, 0.1233, 0.4035], ["O", 0.0381, 0.2689, 0.6015], ["Lu", 0.2289, 0.7822, 0.7084], ["Lu", 0.5624, 0.0513, 0.0009], ["O", 0.3728, 0.6198, 0.2075], ["O", 0.4085, 0.2034, 0.3033], ["O", 0.3163, 0.4299, 0.0074], ["O", 0.1392, 0.6094, 0.6697], ["Lu", 0.925, 0.4435, 0.3235], ["O", 0.4006, 0.8686, 0.2742], ["Lu", 0.8054, 0.9243, 0.1696], ["Lu", 0.7938, 0.2423, 0.0328], ["Lu", 0.52, 0.7811, 0.8999], ["Lu", 0.464, 0.2113, 0.5036], ["O", 0.5365, 0.1679, 0.6722], ["O", 0.9805, 0.2853, 0.0025], ["O", 0.958, 0.1031, 0.7928], ["O", 0.1522, 0.0359, 0.2635], ["Lu", 0.037, 0.6187, 0.8437], ["O", 0.3693, 0.6776, 0.8271], ["O", 0.0763, 0.5364, 0.4368], ["Lu", 0.1164, 0.4167, 0.0468], ["Lu", 0.9814, 0.9414, 0.9089], ["O", 0.1412, 0.8125, 0.5239]]}, "structure_after_r2scan": {"lattice_angstrom": [[11.069, -0.015, -0.361], [-0.015, 11.177, 0.081], [-0.361, 0.081, 11.376]], "sites_fractional": [["Zr", 0.6567, 0.2764, 0.3031], ["O", 0.1489, 0.004, 0.9934], ["Lu", 0.7555, 0.5208, 0.8306], ["O", 0.882, 0.0339, 0.3527], ["Lu", 0.7395, 0.9703, 0.4631], ["O", 0.2657, 0.9918, 0.7123], ["O", 0.8197, 0.5872, 0.2117], ["O", 0.0791, 0.8003, 0.8076], ["O", 0.2877, 0.4182, 0.361], ["Lu", 0.2118, 0.2247, 0.3357], ["Lu", 0.9588, 0.6724, 0.1156], ["Lu", 0.4679, 0.973, 0.6576], ["O", 0.8048, 0.8932, 0.8091], ["O", 0.1736, 0.7859, 0.2804], ["Lu", 0.2991, 0.0625, 0.8939], ["O", 0.3789, 0.8112, 0.0447], ["O", 0.1998, 0.2651, 0.1422], ["Lu", 0.757, 0.066, 0.7429], ["Lu", 0.7254, 0.4419, 0.5598], ["O", 0.8314, 0.0973, 0.578], ["O", 0.5734, 0.3643, 0.4451], ["O", 0.6245, 0.8839, 0.0686], ["Lu", 0.2301, 0.4634, 0.5396], ["Zr", 0.5183, 0.7665, 0.1809], ["Lu", 0.5753, 0.2941, 0.8114], ["O", 0.8723, 0.0903, 0.1044], ["Lu", 0.3966, 0.2745, 0.1182], ["Lu", 0.2492, 0.9044, 0.1461], ["O", 0.8784, 0.6207, 0.7065], ["O", 0.0276, 0.2779, 0.3377], ["O", 0.6007, 0.63, 0.2703], ["O", 0.9257, 0.85, 0.0534], ["O", 0.6524, 0.8753, 0.3036], ["O", 0.8941, 0.5784, 0.9594], ["Lu", 0.0489, 0.9114, 0.3678], ["Lu", 0.4734, 0.5189, 0.3607], ["O", 0.8431, 0.8033, 0.5154], ["Lu", 0.9943, 0.6619, 0.5493], ["Lu", 0.2016, 0.5909, 0.2957], ["Lu", 0.7529, 0.773, 0.6796], ["Lu", 0.0588, 0.1301, 0.0994], ["O", 0.0991, 0.0722, 0.4787], ["Lu", 0.9871, 0.2799, 0.7925], ["O", 0.6275, 0.679, 0.7837], ["O", 0.7803, 0.3503, 0.1963], ["Lu", 0.7616, 0.6952, 0.3629], ["Lu", 0.3304, 0.6225, 0.0151], ["Lu", 0.4823, 0.6013, 0.6594], ["Lu", 0.324, 0.8153, 0.4447], ["O", 0.4735, 0.9657, 0.855], ["O", 0.3407, 0.6166, 0.4704], ["O", 0.361, 0.4444, 0.6886], ["O", 0.2832, 0.2484, 0.5343], ["O", 0.8204, 0.3627, 0.7389], ["O", 0.806, 0.3125, 0.4278], ["O", 0.4067, 0.0133, 0.4756], ["O", 0.4077, 0.7946, 0.6212], ["O", 0.0547, 0.5106, 0.1971], ["O", 0.6051, 0.4513, 0.7085], ["O", 0.8478, 0.5513, 0.4612], ["O", 0.5357, 0.3952, 0.2091], ["O", 0.6481, 0.9302, 0.6228], ["Lu", 0.6636, 0.5089, 0.1213], ["Lu", 0.4916, 0.0364, 0.2861], ["O", 0.5462, 0.6447, 0.038], ["Lu", 0.2871, 0.3687, 0.8355], ["O", 0.1075, 0.4301, 0.8524], ["O", 0.6732, 0.402, 0.9588], ["Zr", 0.9367, 0.1791, 0.4619], ["Zr", 0.1823, 0.1369, 0.6239], ["O", 0.3885, 0.0622, 0.0933], ["O", 0.1382, 0.6296, 0.0167], ["O", 0.1956, 0.2031, 0.7993], ["O", 0.9096, 0.7963, 0.2817], ["O", 0.612, 0.1579, 0.1628], ["O", 0.4251, 0.2301, 0.9183], ["O", 0.6842, 0.1549, 0.8992], ["O", 0.6068, 0.603, 0.5159], ["O", 0.6229, 0.1234, 0.4044], ["O", 0.0394, 0.2551, 0.6096], ["Lu", 0.2312, 0.7792, 0.7065], ["Lu", 0.5624, 0.0554, 0.0049], ["O", 0.3701, 0.6246, 0.2099], ["O", 0.4048, 0.203, 0.3044], ["O", 0.3142, 0.4291, 0.0131], ["O", 0.1426, 0.6054, 0.6692], ["Lu", 0.9261, 0.4459, 0.3226], ["O", 0.4027, 0.8673, 0.2767], ["Lu", 0.8071, 0.9295, 0.1744], ["Lu", 0.7941, 0.2512, 0.0367], ["Lu", 0.5251, 0.7798, 0.9025], ["Lu", 0.4728, 0.2103, 0.5005], ["O", 0.5482, 0.1624, 0.6729], ["O", 0.9768, 0.2884, 0.9986], ["O", 0.9359, 0.1013, 0.8237], ["O", 0.148, 0.0363, 0.2484], ["Lu", 0.0385, 0.6138, 0.8362], ["O", 0.3669, 0.6806, 0.8318], ["O", 0.0806, 0.5421, 0.4343], ["Lu", 0.1122, 0.4204, 0.0487], ["Lu", 0.9781, 0.9256, 0.8949], ["O", 0.1443, 0.8127, 0.5194]]}, "run_times": ["r²SCAN and HSE06 on the channel's crystal in our DFT code (4 atoms): 11 s on 16 vCPUs (Intel Xeon).", "melt, quench and vibrations of the glass with PET-MAD, 6 runs (102 atoms): 1,187 to 1,775 s each on 4 vCPUs (AMD EPYC, Intel Xeon).", "r²SCAN relaxation of the glass in our DFT code, 6 runs (102 atoms): 189 to 896 s each on 16 vCPUs (AMD EPYC).", "levels of the glass in our DFT code, once with HSE06 and twice with dielectric-dependent PBE0, 6 runs (102 atoms): 499 to 1,055 s each on 16 vCPUs (AMD EPYC, Intel Xeon).", "melt and quench of the insulator on the channel with PET-MAD, 10 runs (279 atoms): 718 to 1,921 s each on 16 vCPUs (AMD EPYC, Intel Xeon).", "r²SCAN relaxation of the stack in our DFT code, 10 runs (369 atoms): 436 to 735 s each on 16 vCPUs (AMD EPYC, Intel Xeon)."]}